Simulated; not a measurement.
{"formula": "Rb2Li2NpTe4", "space_group": "C2/m", "property": "relaxed structure and formation energy", "method": {"name": "r²SCAN+rVV10", "program": "dft", "known_error": "On compounds of Pa to Cm in our tests, with or without rVV10, it missed over 50 measured formation enthalpies by 0.07 to 0.08 eV per atom and 147 volumes by 2.2% on average."}, "notes": ["A learned potential took the relaxation's first steps, and DFT finished it. No distortion of lower symmetry was looked for, except any that an order of spins or orbitals brings, so the crystal may be unstable against one.", "The values with spin–orbit coupling rest on a further run, with no atom moved and the spins started along c. All the others leave it out. With Pa to Cm we haven't tested the coupling's effect on the formation energy against measurement, and it can differ much between functionals and between programs.", "The hull is built from a list of measured and predicted phases of these elements, in the same method. Most of those were relaxed by a learned potential and then loosely by DFT, which in a few left the potential's cell as it was.", "In our tests the cohesive energies of Th to Cm missed by up to 1 eV per atom.", "A label such as Te1 counts that element's sites, in the structure's order.", "The formation energy is relative to bcc Rb, bcc Li, α-Np and trigonal Te.", "Our list of phases has no other structure of this formula, so none was compared.", "A partly filled 5f shell has several states in r²SCAN, and a calculation can end in one that is up to 0.1 eV per atom above the lowest, with another gap and another ranking of the magnetic orders.", "The moments on neptunium are the spins alone, without the orbital moment, which opposes the spin and is usually as large or larger. The real moments on neptunium, and their order, may be quite different, or they may vanish.", "Neptunium has no stable isotope, so this crystal is radioactive.", "Its gap is called direct or indirect in the zone of the magnetic cell, which is twice as large as the crystal's primitive cell and folds its bands.", "With moments on an open 5f shell, the gap in r²SCAN+rVV10 was typically one to two thirds of HSE06's in our tests, both without spin–orbit coupling, which may narrow them.", "With spin–orbit coupling a gap in r²SCAN+rVV10 is usually too narrow, so it needn't be nearer the real one than the gap without.", "r²SCAN+rVV10 can choose the wrong magnetic order, or give one to a crystal that really has none."], "values": {"formation_energy_eV_per_atom": -1.259, "energy_above_hull_meV_per_atom": 2, "cohesive_energy_eV_per_atom": 3.46, "band_gap_eV": 0.93, "gap_is_direct": false, "least_direct_gap_eV": 1.0, "density_g_per_cm3": 5.18, "volume_Å3_per_atom": 33.22, "magnetic_order": "antiferromagnetic", "kind_of_order_is_decided_in_this_method": true, "net_moment_μB_per_formula_unit": 0.0, "formation_energy_with_spin_orbit_eV_per_atom": -1.252, "band_gap_with_spin_orbit_eV": 0.78, "dimensions_of_bonding": 3, "is_polar": false, "nearest_neighbours_Å": {"Li–Te": 2.75, "Np–Te": 3.05, "Rb–Te": 3.69}, "neighbours": {"Rb": "7 Te at 3.69 to 3.81 Å", "Li": "4 Te (2 at 2.75, 1 at 2.76 and 1 at 2.83 Å) [LiTe₄ tetrahedron, angles 105 to 113°]", "Np": "6 Te (2 at 3.05 and 4 at 3.09 Å) [NpTe₆ octahedron, angles 85 to 95°]", "Te1": "3 Li (2 at 2.75 and 1 at 2.83 Å), 1 Np at 3.05 Å and 3 Rb (2 at 3.69 and 1 at 3.71 Å)", "Te2": "1 Li at 2.76 Å, 2 Np at 3.09 Å and 4 Rb (2 at 3.79 and 2 at 3.81 Å)"}, "shortest_distances_of_other_pairs_Å": {"Li–Li": 3.15, "Li–Np": 3.81, "Rb–Li": 3.94}, "lowest_mixture_of_other_formulas": [{"formula": "RbNpTe2", "space_group": "R-3m", "share_of_atoms": 0.444, "formation_energy_eV_per_atom": -1.432, "structure_is_from": "Alexandria"}, {"formula": "Li2Te", "space_group": "Fm-3m", "share_of_atoms": 0.25, "formation_energy_eV_per_atom": -1.178, "structure_is_from": "the Materials Project"}, {"formula": "RbLiTe", "space_group": "P4/nmm", "share_of_atoms": 0.167, "formation_energy_eV_per_atom": -1.252, "structure_is_by_analogy": true}, {"formula": "Rb2Te3", "space_group": "Pnma", "share_of_atoms": 0.139, "formation_energy_eV_per_atom": -0.872, "structure_is_from": "the Materials Project"}], "energy_above_that_mixture_meV_per_atom": 2}, "structure": {"cell": {"a": 16.539, "b": 4.556, "c": 8.437, "beta": 109.84}, "sites": [["Rb", "4i", 0.1368, 0, 0.5648], ["Li", "4i", 0.3178, 0, 0.0123], ["Np", "2a", 0, 0, 0], ["Te", "4i", 0.1946, 0, 0.1765], ["Te", "4i", 0.4845, 0, 0.2359]], "relaxed_in": "r²SCAN+rVV10", "before_relaxation": {"source": "a calculated one from the Alexandria database", "space_group": "C2/m", "cell": {"a": 16.67, "b": 4.617, "c": 8.547, "beta": 109.49}, "sites": [["Rb", "4i", 0.1375, 0, 0.5665], ["Li", "4i", 0.3189, 0, 0.0117], ["Np", "2a", 0, 0, 0], ["Te", "4i", 0.1939, 0, 0.1728], ["Te", "4i", 0.4854, 0, 0.2308]]}}, "notes_on_the_results": {"notes": ["Through its 4 Te, Li shares edges with 2 Li and 2 Np, and corners with 2 Li (Li–Te–Li 112°) and 1 Np. Through its 6 Te, Np shares edges with 4 Li and 2 Np, and corners with 2 Li. That count leaves out Rb."]}, "run_times": {"relaxation_and_ground_state": ["The learned potential PET-OMat, first guess at the structure, which DFT may not use (9 atoms): 6 s on 4 vCPUs (Intel Xeon).", "r²SCAN+rVV10 single point (9 atoms, 36 k-points, spin-polarised): 1.7 min on 4 vCPUs (Intel Xeon).", "r²SCAN+rVV10 single point, 11 runs (spin-polarised): from 24 s (9 atoms, 80 k-points, light settings) to 6.5 min (18 atoms, 64 k-points) on 16 vCPUs, summing to 16 min.", "r²SCAN+rVV10 relaxation, 2 runs (spin-polarised): 1.9 min (9 atoms, 80 k-points, 7 steps) and 3.7 min (18 atoms, 36 k-points, 5 steps) on 16 vCPUs (AMD EPYC).", "r²SCAN+rVV10 single point with band energies, 4 runs (18 atoms, spin-polarised): from 6.8 min (3×3×3 k-mesh, bands at 14 k-points) to 11 min (64 k-points, bands at 154 k-points) on 16 vCPUs (Intel Xeon), summing to 39 min.", "r²SCAN+rVV10+SOC single point with band energies, 2 runs (18 atoms, 3×3×3 k-mesh): 7.8 min (bands at 14 k-points) and 56 min (with a search for the band edges over many further k-points) on 16 vCPUs (Intel Xeon).", "Together these used 33 vCPU-hours."]}}